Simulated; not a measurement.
{"formula": "Ba2SrBi2", "space_group": "Cmc2_1", "property": "Pockels effect", "method": {"name": "r²SCAN perturbation theory for χ⁽²⁾, the Raman tensors and the Born charges, and r²SCAN+rVV10 finite displacements for the vibrations at Γ, in a clamped cell at 0 K and at low optical frequency", "program": "The DFT code, with our own scripts for combining those by Veithen, Gonze and Ghosez's formula", "known_error": "In our tests on three crystals whose gaps in r²SCAN are under 1.5 eV, CdSe's r was 0.9 times the measured one, GaAs's 1.4 times, and CuCl's had the wrong sign."}, "notes": ["r is in Voigt's notation, with x, y and z along a, b and c. Symmetry gives the entries that aren't listed, and all change sign in the inverted crystal.", "Each largest value is over all polarisations of the light and directions of the field. The field's sense, which isn't given, is the one that makes r positive, and its parts' signs follow that.", "A field E changes the refractive index n by −n³rE/2.", "If spin–orbit coupling, which this response leaves out, makes the real gap narrower than r²SCAN's is without it, the electrons' response is probably larger, and if it closes or inverts the gap these values don't hold.", "The tests that give the known error had no compound of Bi.", "The remaining notes are on the crystal's structure and ground state.", "Without spin–orbit coupling, the gap in r²SCAN+rVV10 of a compound of Pb, Bi or Po can be far wider than the real one, as it is in PbTe and Bi₂Te₃.", "With spin–orbit coupling a gap in r²SCAN+rVV10 is usually too narrow, so it needn't be nearer the real one than the gap without."], "structure": {"cell": {"a": 5.279, "b": 19.91, "c": 8.606}, "sites": [["Ba", "4a", 0, 0.0363, 0], ["Ba", "4a", 0, 0.2001, 0.3322], ["Sr", "4a", 0, 0.4014, 0.1591], ["Bi", "4a", 0, 0.1819, 0.7616], ["Bi", "4a", 0, 0.4365, 0.7822]], "relaxed_in": "r²SCAN+rVV10", "starting_structure": "a calculated one from the Alexandria database"}, "values": {"largest_r_pm_per_V": 7.31, "largest_n3r_pm_per_V": 182, "largest_n3r_over_the_permittivity_along_the_field_pm_per_V": 9.72, "of_the_largest_r": {"light_polarised": "along b", "field": "along c", "electrons_part_pm_per_V": 2.26, "ions_part_pm_per_V": 5.05, "clamped_permittivity_along_the_field": 18.7, "vibrations_that_give_most": [{"frequency_cm-1": 44, "part_pm_per_V": 2.65, "kinetic_energy": "57% on Ba and 43% on Bi"}, {"frequency_cm-1": 35, "part_pm_per_V": 1.94, "kinetic_energy": "65% on Bi, 25% on Ba and 10% on Sr"}]}, "r_pm_per_V": {"r23": 7.31, "r42": 3.78, "r13": 2.85, "r51": -0.55, "r33": -0.31}, "electrons_parts_pm_per_V": {"r23": 2.26, "r42": 2.23, "r13": -0.5, "r51": -0.5, "r33": -0.98}, "ions_parts_pm_per_V": {"r23": 5.05, "r42": 1.56, "r13": 3.35, "r51": -0.05, "r33": 0.67}, "refractive_indices_for_light_polarised": {"along a": 2.951, "along b": 2.921, "along c": 2.941}}, "ground_state": {"method": "r²SCAN+rVV10", "program": "dft", "energy_above_hull_meV_per_atom": 34, "magnetic_order": "none"}, "notes_on_the_results": {"notes": ["The electrons' response keeps r²SCAN's own gap, which is about 1.1 eV on its k-mesh, though a mesh can miss the band edges. The cell is clamped, as above its acoustic resonances, so the part that a piezoelectric strain adds is left out.", "The product n³r is largest for about the same light and field as r.", "The ratio of n³r to the clamped permittivity along the field is largest for about the same light and field as r."]}, "run_times": {"this_property": ["r²SCAN DFPT Raman tensors and χ⁽²⁾ with their ground state (10 atoms, 75 k-points, 700-point k-mesh for the density and further k-points of its own for the field's response): 18 min on 16 vCPUs (Intel Xeon).", "r²SCAN+rVV10 finite-difference Γ-point phonons with their ground state (10 atoms, 48 k-points): 1.7 min on 16 vCPUs (AMD EPYC).", "r²SCAN DFPT permittivity and Born charges with their ground state (10 atoms, 48 k-points, 162-point k-mesh for the density and further k-points of its own for the field's response): 2.2 min on 16 vCPUs (AMD EPYC).", "Together these used 6.0 vCPU-hours."]}}